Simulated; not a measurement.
{"formula": "Zr4TiAg", "space_group": "P4/mmm", "property": "orbital make-up of the electronic states", "method": {"name": "r²SCAN, with Löwdin's projections of the states", "program": "our DFT code", "known_error": "In our tests on 61 crystals, our DFT code and VASP agreed within 0.05 eV on a centre and 1 point on a share nine times in ten, but another choice of orbitals often changes a share by 10 to 60% of itself, and typically moves a centre by 0.1 eV, or by 0.3 for an early metal's d and 0.7 for a metal's p."}, "notes": ["Our DFT code projects the states on free atoms' orbitals, made orthogonal by Löwdin's method, and our own script averages over energy, so counts and shares are approximate.", "A shell's centre is the mean energy of the middle 80% of its filled states, over all its element's atoms, and its marks are the means around their 10% and 90% points. Its count includes its share of the bonds, so a formally empty shell has one too.", "Energies are from the Fermi level, and states are counted down to −12 eV, or −17 for Zr 4d and Ti 3d. A shell may have gaps between its marks, so its centre is a mean and needn't be a level. Weight in a distant band can pull a mark far out, and the centre too.", "Densities of states are of both spins, and are converged to about 5%, except beside narrow peaks and in dips. Those at the Fermi level are averaged over about 0.1 eV, so beside a steep edge they take in its tail.", "The rest of the states lies in shells that aren't named, such as most elements' outer s, or in no orbital, as between the atoms. Most metals' empty p shells aren't projected on, so their neighbours' counts and shares take in part of that weight.", "The remaining notes are on the crystal's structure and ground state.", "r²SCAN can give a metal moments that are too large, or that the real one lacks, and can choose the wrong order."], "values": {"filled_shells": {"Zr 4d": {"electrons_per_atom": 3.1, "centre_eV": -1.32, "lower_mark_eV": -3.1, "upper_mark_eV": -0.3}, "Ti 3d": {"electrons_per_atom": 2.9, "centre_eV": -0.96, "lower_mark_eV": -2.2, "upper_mark_eV": -0.1}, "Ag 4d": {"electrons_per_atom": 9.7, "centre_eV": -5.33, "lower_mark_eV": -5.8, "upper_mark_eV": -4.6}}, "states_at_the_fermi_level_per_eV_per_atom": 1.0, "mean_states_per_eV_per_atom_in_ranges_from_the_fermi_level": {"−1.5 to 0 eV": 1.22, "−0.3 to 0 eV": 1.23, "0 to 0.3 eV": 0.78, "0 to 1.5 eV": 1.03}, "shares_at_the_fermi_level_percent": {"Zr 4d": 56, "Ti 3d": 25, "Ag 4d": 1, "the rest": 19}, "states_at_the_fermi_level_per_eV_per_atom_of_its_element": {"Zr 4d": 0.84, "Ti 3d": 1.49, "Ag 4d": 0.056}}, "structure": {"cell": {"a": 3.315, "c": 11.678}, "sites": [["Zr", "2g", 0, 0, 0.337], ["Zr", "2h", 0.5, 0.5, 0.1585], ["Ti", "1a", 0, 0, 0], ["Ag", "1d", 0.5, 0.5, 0.5]], "relaxed_in": "r²SCAN", "starting_structure": "a calculated one from the Alexandria database"}, "ground_state": {"method": "r²SCAN", "program": "our DFT code", "energy_above_hull_meV_per_atom": 50, "magnetic_order": "antiferromagnetic"}, "notes_on_the_results": {"notes": ["Within 1.5 eV of the Fermi level the density of states, per eV and atom and averaged over about 0.1 eV, is highest (1.42) at −0.75 eV. It stays above half of that from −2.63 to +0.23 eV, which reaches beyond those 1.5 eV. Within 1.5 eV of the Fermi level it is lowest (0.70) at +0.25 eV."]}, "run_times": {"this_property": ["Our DFT code, r²SCAN single point with density of states (12 atoms, 192 k-points, 1,176-point k-mesh for the density of states, spin-polarised): 30 s on 16 vCPUs (AMD EPYC)."]}}